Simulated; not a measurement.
{"formula": "Hf3SiO8", "space_group": "P-43m", "property": "relaxed structure and formation energy", "method": {"name": "r²SCAN", "program": "dft", "known_error": "On oxides and halides in our tests, it missed measured formation enthalpies by 0.07 eV per atom and volumes by 1% on average. Its competing phases and elements may have used one too. Put on one zero, their energies agreed within 0.13 meV per atom in nine of ten, but about one magnetic run in fifty ended in another state."}, "notes": ["A learned potential took the relaxation's first steps, and DFT finished it. No distortion of lower symmetry was looked for, except any that an order of spins or orbitals brings, so the crystal may be unstable against one.", "The values with spin–orbit coupling rest on a further run, with no atom moved. All the others leave it out.", "The hull is built from a list of measured and predicted phases of these elements, in the same method. Most of those were relaxed by a learned potential and then loosely by DFT, which in a few left the potential's cell as it was.", "In our tests the cohesive energies of 22 transition metals missed by 0.4 eV per atom on average, and a compound carries its elements' errors in proportion.", "A label such as O1 counts that element's sites, in the structure's order.", "The formation energy is relative to hcp Hf, diamond Si and O₂ molecules.", "Our list of phases has no other structure of this formula, so none was compared.", "The gap in r²SCAN is typically 20 to 30% too narrow, by our tests."], "structure": {"cell": {"a": 4.998}, "sites": [["Hf", "3c", 0, 0.5, 0.5], ["Si", "1a", 0, 0, 0], ["O", "4e", 0.193, 0.193, 0.193], ["O", "4e", 0.6957, 0.6957, 0.6957]], "relaxed_in": "r²SCAN", "before_relaxation": {"source": "a calculated one from the Alexandria database", "space_group": "P-43m", "cell": {"a": 5.021}, "sites": [["Hf", "3c", 0, 0.5, 0.5], ["Si", "1a", 0, 0, 0], ["O", "4e", 0.1942, 0.1942, 0.1942], ["O", "4e", 0.6962, 0.6962, 0.6962]]}}, "values": {"formation_energy_eV_per_atom": -3.557, "energy_above_hull_meV_per_atom": 69, "cohesive_energy_eV_per_atom": 7.43, "band_gap_eV": 4.81, "gap_is_direct": false, "least_direct_gap_eV": 4.84, "density_g_per_cm3": 9.2, "volume_Å3_per_atom": 10.41, "magnetic_order": "none", "formation_energy_with_spin_orbit_eV_per_atom": -3.553, "band_gap_with_spin_orbit_eV": 4.8, "least_direct_gap_with_spin_orbit_eV": 4.84, "dimensions_of_bonding": 3, "is_polar": false, "nearest_neighbours_Å": {"Si–O": 1.67, "Hf–O": 2.06}, "neighbours": {"Hf": "8 O (4 at 2.06 and 4 at 2.37 Å) [distorted HfO₈ triangular dodecahedron]", "Si": "4 O at 1.67 Å [SiO₄ tetrahedron]", "O1": "1 Si at 1.67 Å and 3 Hf at 2.37 Å", "O2": "3 Hf at 2.06 Å"}, "shortest_distances_of_other_pairs_Å": {"Hf–Hf": 3.53, "Hf–Si": 3.53}, "lowest_mixture_of_other_formulas": [{"formula": "HfO2", "space_group": "P2_1/c", "share_of_atoms": 0.5, "formation_energy_eV_per_atom": -3.802, "structure_is_from": "the Materials Project"}, {"formula": "HfSiO4", "space_group": "I4_1/amd", "share_of_atoms": 0.5, "formation_energy_eV_per_atom": -3.451, "structure_is_from": "the Materials Project"}], "energy_above_that_mixture_meV_per_atom": 69}, "notes_on_the_results": {"notes": ["Through its 8 O, Hf shares edges with 8 Hf, and corners with 4 Si. Through its 4 O, Si shares corners with 12 Hf.", "No moments survive from a start with parallel spins.", "The band gap is indirect, from X to Γ. The least direct gap lies at Γ."]}, "run_times": {"relaxation_and_ground_state": ["The learned potential PET-MAD, first guess at the structure, which DFT may not use (12 atoms): 15 s on 4 vCPUs (AMD EPYC).", "r²SCAN single point, 3 runs (12 atoms): from 4 s (54 k-points) to 22 s (500 k-points) on 4 vCPUs, summing to 35 s.", "r²SCAN relaxation (12 atoms, 5×5×5 k-mesh, 4 steps): 5 s on 4 vCPUs (AMD EPYC 9R45).", "r²SCAN single point with band energies, 2 runs (12 atoms, 5×5×5 k-mesh): 7 s (bands at 36 k-points) and 17 s (bands at 13 k-points) on 4 vCPUs (AMD EPYC).", "r²SCAN+SOC single point with band energies (12 atoms, 54 k-points, bands at 10 k-points): 24 s on 4 vCPUs (Intel Xeon Platinum 8488C).", "Together these used 6.9 vCPU-minutes."]}}